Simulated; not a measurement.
{"formula": "Ti2Cd", "space_group": "I4/mmm", "property": "orbital make-up of the electronic states", "method": {"name": "r²SCAN, with Löwdin's projections of the states", "program": "our DFT code", "known_error": "In our tests on 61 crystals, our DFT code and VASP agreed within 0.05 eV on a centre and 1 point on a share nine times in ten, but another choice of orbitals often changes a share by 10 to 60% of itself, and typically moves a centre by 0.1 eV, or by 0.3 for an early metal's d and 0.7 for a metal's p."}, "notes": ["Our DFT code projects the states on free atoms' orbitals, made orthogonal by Löwdin's method, and our own script averages over energy, so counts and shares are approximate.", "A shell's centre is the mean energy of the middle 80% of its filled states, over all its element's atoms, and its marks are the means around their 10% and 90% points. Its count includes its share of the bonds, so a formally empty shell has one too.", "In our tests against measurement (in arXiv:1505.05245 and arXiv:2007.11150), r²SCAN put the d states of Zn and Cd 1.6 to 3.2 eV too high.", "Energies are from the Fermi level, and states are counted down to −17 eV. A shell may have gaps between its marks, so its centre is a mean and needn't be a level. Weight in a distant band can pull a mark far out, and the centre too.", "Densities of states are of both spins, and are converged to about 5%, except beside narrow peaks and in dips. Those at the Fermi level are averaged over about 0.1 eV, so beside a steep edge they take in its tail.", "The rest of the states lies in shells that aren't named, such as most elements' outer s, or in no orbital, as between the atoms. Most metals' empty p shells aren't projected on, so their neighbours' counts and shares take in part of that weight."], "values": {"filled_shells": {"Ti 3d": {"electrons_per_atom": 3.0, "centre_eV": -1.35, "lower_mark_eV": -2.6, "upper_mark_eV": -0.5}, "Cd 4d": {"electrons_per_atom": 9.9, "centre_eV": -9.12, "lower_mark_eV": -9.7, "upper_mark_eV": -8.6}}, "states_at_the_fermi_level_per_eV_per_atom": 0.56, "mean_states_per_eV_per_atom_in_ranges_from_the_fermi_level": {"−1.5 to 0 eV": 1.02, "−0.3 to 0 eV": 0.38, "0 to 0.3 eV": 0.75, "0 to 1.5 eV": 1.28}, "shares_at_the_fermi_level_percent": {"Ti 3d": 81, "the rest": 18}, "states_at_the_fermi_level_per_eV_per_atom_of_its_element": {"Ti 3d": 0.68, "Cd 4d": 0.007}}, "structure": {"cell": {"a": 2.841, "c": 13.507}, "sites": [["Ti", "4e", 0, 0, 0.3228], ["Cd", "2a", 0, 0, 0]], "relaxed_in": "r²SCAN", "starting_structure": "a measured one from the Crystallography Open Database"}, "ground_state": {"method": "r²SCAN", "program": "our DFT code", "energy_above_hull_meV_per_atom": 0, "magnetic_order": "none"}, "notes_on_the_results": {"notes": ["Within 1.5 eV of the Fermi level the density of states, per eV and atom and averaged over about 0.1 eV, is highest (2.46) at +1.40 eV. Within 1.5 eV of the Fermi level it is lowest (0.32) at −0.15 eV."]}, "run_times": {"this_property": ["Our DFT code, r²SCAN single point with density of states (3 atoms, 13×13×13 k-mesh, 24×24×24 k-mesh for the density of states): 28 s on 4 vCPUs (AMD EPYC)."]}}